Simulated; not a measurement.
{"material": "amorphous SiO₂/largely crystalline HfO₂ with an oxide layer of 50% B and 50% La", "family": "dipole layers between amorphous silica and largely crystalline hafnia", "design": {"dopant": "B", "codopant": "La", "share": 50}, "added_cations_1e14_per_cm2": {"B": 3.63, "La": 3.63}, "method": "Learned potentials made this structure. NEP89 quenched the two films, and PET-MAD relaxed them, and then, with every mass set to 25 u, melted the middle of the stack at 5000 K, held it at 3200 K for 4.5 ps, cooled it to 1400 K in 9 ps and then to 100 K, and relaxed it. r²SCAN at 500 eV (PAW, Γ point, dipole correction) then relaxed it for up to 12 steps, towards 0.12 eV/Å. Atoms tagged 0 stayed where the potentials put them, and those tagged 2 moved as one body. The undoped stacks' and crystalline oxides' values were calculated beforehand in the DFT code, with the same PAW files. A threshold shift is the vacuum step of a blank, which is the same stack with a layer of HfO₂, less this stack's.", "check_against_measurements": "This method missed its check: for six elements, differences between mean shifts were 0.32 V off, where 0.25 was allowed and predicting no change gives 0.44. That supports a large change's direction, and not its size. The other quantities are unchecked.", "limits": "There is no silicon channel, gate metal or fixed charge, and the layer was put at the interface by hand. The potentials have no explicit long-range electrostatics. PET-MAD's energies favour large dipoles more than r²SCAN's do, so it probably exaggerates differences between layers. The slab's free faces can set its gap. The melt's height is fixed by an assumed volume for each oxide, which the added thickness mostly repeats.", "note": "This is one small glass. Its step scatters from glass to glass by 0.6 to 1.2 V, depending on the layer, so only the mean of many is a prediction. A state's shares are as the DFT code divides it among the atoms, and another division would give other shares.", "zero_of_the_shifts": "The blank only adds HfO₂ to HfO₂, which should shift nothing, yet its vacuum step lies 0.26 ± 0.05 V from that of the stack with no layer, for an unknown cause. So the zero of these shifts is unsure by about that much, and those from the blank were mostly more negative than the measured ones.", "threshold_shift_of_all_cells_V": {"mean": -0.439, "standard_error": 0.071, "cells": 127, "mean_from_the_stack_with_no_layer": -0.179}, "r2SCAN": {"vacuum_step_hafnia_less_silica_eV": -1.053, "slab_gap_eV": 4.369, "highest_filled_state_shares": {"O": 0.95, "Si": 0.0, "Hf": 0.05, "La": 0.0, "B": 0.0}, "lowest_empty_state_shares": {"O": 0.39, "Si": 0.0, "Hf": 0.61, "La": 0.0, "B": 0.0}, "threshold_shift_V": 0.027, "largest_force_left_eV_per_angstrom": 0.052, "dopants": {"B": {"effective_coordination_number": 2.95, "oxygen_bond_angstrom": 1.373, "share_of_its_oxygens_on_Si": 0.09, "share_of_its_oxygens_on_Hf": 0.64}, "La": {"effective_coordination_number": 4.98, "oxygen_bond_angstrom": 2.407, "share_of_its_oxygens_on_Si": 0.45, "share_of_its_oxygens_on_Hf": 0.45}}, "Si_O_Si_bridges": 45, "oxygens_on_one_Si": 6, "O_O_bonds": 0}, "structure_from_the_learned_potentials": {"cell_angstrom": [10.5, 10.5, 29.0], "elements": "O Si O Si O O O O O O Si O Si O O O O Si O Si O O O Si O O Si O O O O Si Si Si O O Si O Si O O O O O O O Si Si Si O Si O Si Si O Si O O O O Si O Si Si O O O O O O Si O O Hf O O O O O O O Hf O O Hf O O Hf Hf Hf Hf O O O O O Hf O O O O O Hf O Hf Hf Hf O Hf O Hf Hf O O O Hf O Hf Hf O O O O Hf O O O O O O Hf O O Hf O O Hf O O Hf Hf O O O La O O La La O B O O O O B La O O B B O O O", "tags": "10001100010110110101101110011001111100011100111000100111100001000000010011211212221112221112221121211221212112211211211221221222211222112112221111111111111111111111", "positions_angstrom": [[1.278, 3.048, 10.264], [8.499, 0.38, 6.39], [6.005, 5.307, 7.982], [9.253, 5.872, 6.925], [7.499, 1.849, 11.876], [7.046, 3.647, 9.817], [2.183, 1.842, 8.17], [8.112, 10.235, 7.833], [0.698, 2.908, 6.25], [6.403, 8.957, 9.349], [9.8, 2.844, 7.097], [10.0, 5.613, 10.396], [0.974, 1.811, 9.256], [5.594, 0.103, 7.363], [3.225, 3.444, 12.066], [7.296, 9.81, 11.619], [1.512, 9.627, 7.839], [6.943, 8.43, 10.792], [10.091, 1.973, 8.434], [9.539, 7.047, 9.76], [4.212, 5.727, 12.285], [7.318, 10.379, 5.378], [6.462, 0.979, 9.699], [5.021, 7.014, 12.896], [5.074, 0.722, 12.024], [7.854, 5.862, 6.092], [1.434, 7.113, 6.075], [9.972, 0.032, 12.607], [2.764, 8.266, 9.813], [1.994, 0.681, 5.81], [9.397, 4.352, 7.463], [1.624, 8.087, 10.993], [0.813, 0.257, 11.811], [1.689, 3.058, 11.821], [9.708, 6.192, 13.034], [3.843, 7.978, 13.406], [5.011, 2.874, 6.175], [5.503, 6.865, 5.874], [4.252, 7.87, 5.882], [8.221, 7.498, 10.577], [1.681, 6.835, 11.942], [0.752, 0.539, 10.209], [9.069, 6.907, 8.188], [4.816, 9.271, 5.166], [0.213, 8.107, 10.116], [4.537, 4.225, 9.932], [7.296, 3.399, 11.408], [2.5, 8.381, 8.231], [2.096, 2.129, 6.566], [8.59, 2.023, 6.367], [4.482, 4.314, 11.565], [5.71, 4.23, 5.594], [5.738, 3.947, 8.858], [9.903, 5.067, 11.914], [8.601, 4.119, 11.963], [6.479, 0.703, 11.305], [0.699, 4.19, 12.48], [1.685, 7.072, 7.695], [0.053, 6.23, 5.957], [9.991, 10.393, 6.084], [1.025, 9.971, 6.309], [5.924, 3.86, 12.157], [6.66, 10.376, 8.545], [6.28, 5.552, 6.381], [3.852, 8.416, 7.349], [5.303, 1.534, 5.293], [3.381, 3.003, 6.141], [5.571, 2.79, 7.719], [1.128, 8.597, 5.481], [1.791, 9.458, 11.935], [5.718, 0.02, 5.74], [2.946, 6.941, 5.39], [2.994, 5.424, 17.907], [6.339, 6.473, 19.663], [6.394, 9.231, 22.014], [5.967, 7.924, 17.331], [10.063, 3.03, 18.437], [6.392, 3.984, 22.015], [5.849, 7.624, 11.643], [8.145, 3.658, 23.826], [8.144, 8.91, 23.827], [4.642, 5.099, 22.309], [5.907, 6.522, 14.168], [1.138, 0.498, 20.13], [9.842, 1.346, 19.588], [9.893, 9.232, 22.01], [1.151, 1.216, 23.773], [8.143, 10.347, 22.3], [9.802, 6.961, 16.491], [2.98, 1.578, 19.709], [1.105, 4.268, 17.879], [9.896, 1.258, 21.819], [4.645, 1.216, 23.773], [2.89, 3.986, 22.016], [4.801, 2.43, 19.366], [6.39, 10.372, 18.198], [4.645, 10.346, 22.301], [4.588, 10.43, 20.15], [1.141, 3.656, 23.834], [9.55, 0.32, 17.969], [2.984, 7.733, 17.971], [6.394, 6.509, 21.824], [2.893, 7.762, 23.405], [8.149, 5.29, 20.186], [2.893, 2.509, 23.401], [8.131, 3.937, 18.224], [9.894, 2.512, 23.401], [7.378, 3.282, 16.552], [8.266, 9.395, 18.275], [1.139, 8.909, 23.828], [1.143, 5.097, 22.308], [9.67, 6.634, 19.708], [9.63, 5.449, 18.049], [2.896, 1.262, 21.813], [8.344, 8.073, 13.672], [6.798, 7.892, 15.493], [4.639, 3.656, 23.829], [3.115, 6.46, 19.708], [4.634, 9.212, 18.267], [9.896, 3.981, 22.014], [8.136, 1.219, 23.771], [10.015, 8.007, 18.233], [1.15, 6.469, 23.777], [1.142, 10.348, 22.3], [7.899, 7.801, 19.597], [2.898, 6.512, 21.821], [2.892, 9.237, 22.018], [9.893, 6.508, 21.824], [8.145, 6.468, 23.779], [7.856, 2.481, 19.549], [6.274, 1.246, 19.722], [6.392, 1.259, 21.815], [4.645, 8.906, 23.827], [6.394, 7.76, 23.405], [2.042, 3.206, 19.303], [8.231, 0.005, 20.173], [9.894, 7.764, 23.403], [4.631, 5.302, 20.235], [10.498, 7.685, 14.635], [6.391, 2.511, 23.399], [8.145, 5.098, 22.306], [4.644, 6.466, 23.783], [3.727, 3.652, 15.204], [8.419, 8.941, 16.248], [2.03, 6.181, 14.141], [6.472, 5.203, 18.155], [1.114, 5.833, 19.952], [5.715, 4.675, 15.967], [4.082, 10.21, 13.793], [6.258, 9.598, 14.481], [3.142, 6.611, 17.133], [3.195, 0.465, 17.973], [1.767, 3.056, 16.464], [4.033, 9.751, 16.24], [3.232, 1.369, 15.663], [2.896, 2.778, 15.788], [8.404, 10.352, 14.122], [4.742, 7.785, 19.744], [0.854, 5.716, 16.229], [3.423, 0.399, 16.63], [9.482, 7.357, 13.742], [1.572, 1.572, 12.476], [3.577, 6.594, 15.882], [8.029, 6.299, 15.926]]}, "structure_after_r2SCAN": {"cell_angstrom": [10.5, 10.5, 29.0], "elements": "O Si O Si O O O O O O Si O Si O O O O Si O Si O O O Si O O Si O O O O Si Si Si O O Si O Si O O O O O O O Si Si Si O Si O Si Si O Si O O O O Si O Si Si O O O O O O Si O O Hf O O O O O O O Hf O O Hf O O Hf Hf Hf Hf O O O O O Hf O O O O O Hf O Hf Hf Hf O Hf O Hf Hf O O O Hf O Hf Hf O O O O Hf O O O O O O Hf O O Hf O O Hf O O Hf Hf O O O La O O La La O B O O O O B La O O B B O O O", "tags": "10001100010110110101101110011001111100011100111000100111100001000000010011211212221112221112221121211221212112211211211221221222211222112112221111111111111111111111", "positions_angstrom": [[1.2, 3.08, 10.248], [8.499, 0.38, 6.39], [6.005, 5.307, 7.982], [9.253, 5.872, 6.925], [7.346, 1.87, 11.919], [7.018, 3.669, 9.85], [2.183, 1.842, 8.17], [8.112, 10.235, 7.833], [0.698, 2.908, 6.25], [6.357, 8.966, 9.314], [9.8, 2.844, 7.097], [9.901, 5.623, 10.399], [0.974, 1.83, 9.243], [5.594, 0.103, 7.363], [3.155, 3.444, 12.003], [7.145, 9.849, 11.586], [1.512, 9.627, 7.839], [6.882, 8.449, 10.762], [10.091, 1.973, 8.434], [9.496, 7.071, 9.758], [4.082, 5.764, 12.175], [7.318, 10.379, 5.378], [6.494, 1.023, 9.649], [4.883, 7.065, 12.758], [4.897, 0.794, 11.816], [7.854, 5.862, 6.092], [1.434, 7.113, 6.075], [9.827, 0.122, 12.426], [2.745, 8.307, 9.818], [1.994, 0.681, 5.81], [9.397, 4.352, 7.463], [1.564, 8.118, 10.954], [0.727, 0.29, 11.75], [1.61, 3.09, 11.804], [9.615, 6.258, 13.014], [3.723, 8.071, 13.205], [5.011, 2.874, 6.175], [5.503, 6.865, 5.874], [4.252, 7.87, 5.882], [8.194, 7.568, 10.562], [1.58, 6.827, 11.842], [0.796, 0.533, 10.155], [9.069, 6.907, 8.188], [4.816, 9.271, 5.166], [0.171, 8.141, 10.062], [4.5, 4.215, 9.887], [7.211, 3.431, 11.45], [2.5, 8.381, 8.231], [2.096, 2.129, 6.566], [8.59, 2.023, 6.367], [4.394, 4.336, 11.511], [5.71, 4.23, 5.594], [5.738, 3.947, 8.858], [9.81, 5.101, 11.924], [8.524, 4.124, 12.024], [6.36, 0.747, 11.238], [0.616, 4.218, 12.47], [1.685, 7.072, 7.695], [0.053, 6.23, 5.957], [9.991, 10.393, 6.084], [1.025, 9.971, 6.309], [5.828, 3.918, 12.161], [6.66, 10.376, 8.545], [6.28, 5.552, 6.381], [3.852, 8.416, 7.349], [5.303, 1.534, 5.293], [3.381, 3.003, 6.141], [5.571, 2.79, 7.719], [1.128, 8.597, 5.481], [1.676, 9.473, 11.937], [5.718, 0.02, 5.74], [2.946, 6.941, 5.39], [2.734, 5.677, 17.694], [6.024, 6.864, 19.344], [6.07, 9.608, 21.738], [5.803, 8.243, 17.268], [9.73, 3.337, 18.141], [6.068, 4.361, 21.739], [5.776, 7.584, 11.52], [7.82, 4.035, 23.55], [7.82, 9.287, 23.55], [4.318, 5.476, 22.032], [5.73, 6.6, 14.065], [0.811, 0.811, 19.862], [9.518, 1.676, 19.3], [9.569, 9.61, 21.734], [0.826, 1.593, 23.497], [7.818, 10.724, 22.024], [9.599, 7.314, 16.305], [2.646, 1.885, 19.434], [0.79, 4.574, 17.659], [9.572, 1.635, 21.543], [4.32, 1.593, 23.497], [2.566, 4.362, 21.74], [4.455, 2.753, 18.996], [6.07, 10.739, 17.93], [4.32, 10.723, 22.025], [4.272, 10.795, 19.873], [0.817, 4.033, 23.557], [9.222, 0.616, 17.711], [2.74, 7.998, 17.688], [6.069, 6.886, 21.548], [2.568, 8.139, 23.129], [7.82, 5.648, 19.897], [2.568, 2.886, 23.124], [7.837, 4.305, 17.974], [9.569, 2.889, 23.125], [7.032, 3.53, 16.383], [7.92, 9.705, 18.06], [0.815, 9.286, 23.551], [0.819, 5.474, 22.032], [9.373, 6.968, 19.467], [9.393, 5.774, 17.82], [2.572, 1.639, 21.537], [8.117, 8.123, 13.487], [6.56, 8.041, 15.361], [4.315, 4.033, 23.553], [2.808, 6.785, 19.458], [4.34, 9.56, 18.051], [9.572, 4.358, 21.738], [7.812, 1.596, 23.494], [9.746, 8.356, 18.047], [0.825, 6.846, 23.501], [0.818, 10.726, 22.024], [7.623, 8.154, 19.409], [2.574, 6.889, 21.545], [2.568, 9.614, 21.742], [9.569, 6.885, 21.547], [7.821, 6.845, 23.503], [7.54, 2.855, 19.299], [5.957, 1.633, 19.435], [6.067, 1.636, 21.538], [4.32, 9.283, 23.55], [6.07, 8.137, 23.129], [1.694, 3.507, 19.081], [7.895, 0.365, 19.898], [9.569, 8.141, 23.126], [4.34, 5.665, 19.959], [10.293, 7.97, 14.434], [6.067, 2.888, 23.122], [7.821, 5.475, 22.03], [4.319, 6.843, 23.507], [3.222, 3.98, 14.881], [8.174, 9.155, 16.043], [1.891, 6.232, 14.038], [6.145, 5.534, 17.878], [0.813, 6.135, 19.724], [5.311, 4.809, 15.795], [3.854, 10.31, 13.576], [6.035, 9.7, 14.315], [2.943, 6.844, 16.919], [2.828, 0.747, 17.708], [1.365, 3.302, 16.224], [3.745, 10.055, 16.004], [2.931, 1.678, 15.416], [2.478, 3.046, 15.513], [8.234, 10.445, 13.949], [4.404, 8.158, 19.529], [0.696, 6.086, 16.098], [3.107, 0.7, 16.376], [9.301, 7.49, 13.592], [1.49, 1.592, 12.45], [3.517, 6.79, 15.72], [7.866, 6.545, 15.802]]}, "run_times": ["melt and quench of 2 cells with the learned potential PET-MAD, 64 runs (164 atoms): 2,577 to 6,967 s each on 4 vCPUs (AMD EPYC, Intel Xeon).", "r²SCAN relaxation, 128 runs (164 atoms): 108 to 1,309 s each on 16 vCPUs (AMD EPYC, Intel Xeon).", "HSE06 single point, 4 runs (164 atoms): 462 to 639 s each on 16 vCPUs (AMD EPYC)."]}